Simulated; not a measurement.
{"material": "amorphous SiO₂/largely crystalline HfO₂ with an oxide layer of La, at 10.9×10¹⁴ cations/cm²", "family": "thinner and thicker dipole layers between amorphous silica and largely crystalline hafnia", "design": {"dopant": "La", "codopant": null, "share": 50, "cations": 12}, "added_cations_1e14_per_cm2": {"La": 10.88}, "method": "Learned potentials made this structure. NEP89 quenched the two films, and PET-MAD relaxed them, and then, with every mass set to 25 u, melted the middle of the stack at 5000 K, held it at 3200 K for 4.5 ps, cooled it to 1400 K in 9 ps and then to 100 K, and relaxed it. r²SCAN at 500 eV (PAW, Γ point, dipole correction) then relaxed it for up to 12 steps, towards 0.12 eV/Å. Atoms tagged 0 stayed where the potentials put them, and those tagged 2 moved as one body. The undoped stacks' and crystalline oxides' values were calculated beforehand in the DFT code, with the same PAW files. A threshold shift is the vacuum step of a blank, which is the same stack with a layer of HfO₂, less this stack's. The blank's layer has as many cations as this one. What HSE06 adds to the blank is taken from a blank with eight. No cell was tested for whether bonds still join the silica to the hafnia.", "check_against_measurements": "At this dose the method failed its check. With La, Al and Y, mean shifts from the blank were 0.37 V off, where predicting no shift gives 0.29, though the three came out in the measured order. From the stack with no layer, which wasn't the check's zero, they were 0.20 V off. The measured values were interpolated or scaled from other doses, and the other elements and quantities are unchecked at this one. Measured with La alone, in other stacks: −55 mV for each 10¹⁴/cm² (Suarez-Segovia et al., IEEE Electron Device Letters), and −0.35 V from a cap of unknown dose (Sato et al., VLSI Symposium 2008).", "limits": "There is no silicon channel, gate metal or fixed charge, and the layer was put at the interface by hand. The potentials have no explicit long-range electrostatics. PET-MAD's energies favour large dipoles more than r²SCAN's do, so it probably exaggerates differences between layers. The slab's free faces can set its gap. The melt's height is fixed by an assumed volume for each oxide, which the added thickness mostly repeats.", "note": "This is one small glass. Its step scatters from glass to glass by 0.6 to 1.2 V, depending on the layer, so only the mean of many is a prediction. A state's shares are as the DFT code divides it among the atoms, and another division would give other shares.", "zero_of_the_shifts": "The blank only adds HfO₂ to HfO₂, which should shift nothing, yet its vacuum step lies 0.41 ± 0.05 V from that of the stack with no layer, for an unknown cause. So the zero of these shifts is unsure by about that much, and those from the blank were mostly more negative than the measured ones.", "threshold_shift_of_all_cells_V": {"mean": -0.911, "standard_error": 0.063, "cells": 128, "mean_from_the_stack_with_no_layer": -0.501}, "r2SCAN": {"vacuum_step_hafnia_less_silica_eV": -1.488, "slab_gap_eV": 4.047, "highest_filled_state_shares": {"Si": 0.0, "O": 0.9, "Hf": 0.01, "La": 0.09}, "lowest_empty_state_shares": {"Si": 0.0, "O": 0.39, "Hf": 0.6, "La": 0.0}, "threshold_shift_V": 0.783, "largest_force_left_eV_per_angstrom": 0.1, "dopants": {"La": {"effective_coordination_number": 5.6, "oxygen_bond_angstrom": 2.436, "share_of_its_oxygens_on_Si": 0.36, "share_of_its_oxygens_on_Hf": 0.47}}, "Si_O_Si_bridges": 42, "oxygens_on_one_Si": 12, "O_O_bonds": 0}, "structure_from_the_learned_potentials": {"cell_angstrom": [10.5, 10.5, 31.0], "elements": "Si Si O O Si O Si O O O O O Si O O O Si O O O O Si O O Si O O O O O Si O O O O O O Si O O Si O O O Si O O O O O O Si O Si O O O Si O Si Si O Si Si Si Si Si O Si O Si O O O O Hf O Hf O O Hf O O Hf Hf Hf O Hf Hf O Hf O O O O O O O O Hf Hf O O O Hf Hf O Hf O O O O O Hf O O Hf Hf O O O Hf O O O O O Hf O O O Hf Hf O O O O Hf Hf Hf O O O O O O O O O O O O La La La La O La O O La La O O O O O La La La La O La O", "tags": "111011001010100101001111001110011000111011100111001000000111101000000110222122221111121121111222212122212212221121122211112111211122212211212121111111111111111111111111111111", "positions_angstrom": [[0.725, 2.886, 14.52], [10.179, 3.071, 11.892], [10.08, 7.52, 9.932], [8.092, 8.083, 7.768], [0.117, 2.428, 9.025], [8.492, 9.825, 11.066], [3.524, 4.917, 7.794], [3.116, 3.634, 6.849], [1.642, 9.332, 9.851], [4.098, 6.416, 5.302], [2.386, 6.875, 10.14], [0.769, 2.7, 5.873], [1.126, 7.889, 10.474], [2.774, 8.664, 6.272], [2.64, 6.227, 7.435], [7.65, 1.541, 9.722], [5.498, 5.743, 5.934], [0.179, 3.337, 10.373], [1.29, 6.825, 5.346], [4.812, 10.078, 5.866], [4.142, 9.088, 10.802], [3.674, 5.875, 10.451], [9.465, 4.313, 12.58], [3.208, 0.936, 10.595], [6.309, 0.128, 6.06], [5.06, 5.32, 7.441], [7.52, 7.47, 10.338], [3.584, 5.488, 12.008], [3.392, 4.638, 9.379], [6.863, 2.955, 7.503], [2.055, 2.389, 6.829], [5.219, 2.053, 9.346], [4.332, 9.757, 13.459], [10.346, 6.828, 7.687], [1.585, 2.335, 8.387], [8.13, 5.674, 8.781], [10.113, 0.956, 9.554], [8.826, 0.797, 10.529], [4.701, 2.845, 11.911], [6.619, 6.899, 5.878], [8.546, 2.004, 15.884], [8.149, 3.066, 17.051], [3.602, 4.263, 17.261], [3.594, 10.123, 8.301], [2.75, 7.057, 6.041], [7.051, 4.826, 11.09], [5.239, 6.321, 9.98], [5.669, 0.564, 11.519], [6.418, 1.572, 5.301], [9.166, 7.465, 5.446], [9.064, 1.812, 11.814], [3.431, 10.082, 6.695], [10.021, 4.987, 5.936], [7.791, 7.989, 6.161], [2.642, 0.963, 6.331], [6.151, 4.342, 5.327], [6.517, 0.387, 7.645], [5.082, 9.62, 12.035], [1.062, 8.079, 12.084], [3.12, 9.962, 9.842], [4.652, 1.681, 10.82], [9.66, 3.036, 7.856], [6.875, 5.973, 10.002], [9.029, 7.041, 8.607], [10.364, 6.546, 6.076], [6.956, 3.012, 5.87], [6.589, 1.735, 8.531], [8.534, 3.008, 5.474], [9.867, 3.431, 6.281], [9.69, 2.885, 15.058], [7.869, 8.409, 11.612], [7.341, 9.453, 5.608], [5.967, 7.466, 25.693], [8.359, 9.214, 23.686], [3.16, 0.465, 25.64], [2.73, 5.661, 18.344], [5.638, 2.215, 23.882], [9.776, 0.462, 24.171], [5.966, 0.466, 25.693], [3.11, 9.216, 23.684], [0.034, 7.357, 19.619], [6.512, 4.766, 18.934], [1.578, 5.976, 20.272], [2.896, 2.174, 21.502], [0.471, 3.97, 20.218], [7.111, 9.214, 25.27], [1.336, 10.434, 17.904], [8.326, 2.385, 21.555], [4.525, 7.465, 24.166], [3.962, 7.254, 17.923], [3.039, 9.349, 21.482], [1.693, 2.346, 19.78], [7.217, 1.923, 14.922], [5.638, 5.714, 23.881], [3.109, 2.216, 23.684], [0.718, 0.462, 25.696], [3.109, 5.718, 23.684], [1.79, 0.474, 21.701], [8.408, 3.966, 25.645], [5.602, 3.823, 20.38], [1.863, 5.712, 25.271], [5.967, 3.966, 25.695], [0.388, 9.214, 23.883], [7.169, 7.177, 20.964], [7.112, 5.714, 25.272], [1.862, 2.213, 25.271], [7.085, 4.153, 21.715], [7.112, 2.214, 25.272], [0.717, 3.963, 25.699], [3.158, 3.965, 25.639], [9.515, 5.524, 19.937], [9.594, 7.418, 22.004], [8.359, 2.216, 23.687], [8.363, 5.732, 21.598], [3.848, 9.718, 19.557], [3.159, 7.466, 25.642], [9.775, 7.463, 24.172], [4.526, 3.966, 24.167], [4.376, 0.464, 21.891], [6.724, 2.029, 20.405], [9.635, 3.98, 22.065], [3.056, 5.607, 21.612], [0.387, 5.713, 23.884], [4.225, 2.338, 19.928], [4.065, 5.289, 19.892], [9.188, 6.5, 15.277], [0.386, 2.213, 23.886], [5.411, 0.583, 19.764], [3.854, 7.487, 21.964], [0.95, 4.476, 18.231], [0.719, 7.463, 25.696], [1.864, 9.212, 25.27], [9.775, 3.963, 24.172], [9.408, 9.027, 19.925], [8.408, 7.465, 25.646], [8.408, 0.464, 25.644], [9.066, 0.461, 21.912], [8.164, 9.015, 21.457], [4.526, 0.466, 24.168], [2.682, 8.931, 18.025], [5.637, 9.216, 23.88], [9.53, 2.528, 19.973], [8.359, 5.717, 23.686], [4.338, 3.968, 22.069], [1.554, 1.702, 15.237], [6.839, 5.867, 16.612], [5.85, 4.591, 14.224], [3.378, 9.803, 16.308], [5.35, 1.006, 17.815], [7.061, 8.719, 15.896], [0.846, 2.483, 12.892], [1.813, 3.913, 21.78], [5.613, 0.111, 15.641], [2.832, 1.956, 17.305], [0.133, 6.502, 13.484], [0.246, 0.456, 19.886], [9.066, 7.252, 18.099], [7.066, 3.305, 12.695], [9.04, 0.574, 16.369], [1.354, 4.374, 14.626], [6.96, 6.869, 14.563], [3.647, 3.938, 13.689], [6.732, 9.708, 20.279], [8.627, 7.66, 12.799], [1.587, 8.695, 20.204], [1.302, 7.342, 17.94], [4.323, 2.217, 15.432], [9.489, 8.805, 16.401], [9.331, 5.106, 17.151], [5.892, 3.714, 16.591], [2.084, 9.99, 14.229], [6.391, 8.693, 12.321], [6.381, 7.044, 18.547], [0.756, 8.464, 14.913]]}, "structure_after_r2SCAN": {"cell_angstrom": [10.5, 10.5, 31.0], "elements": "Si Si O O Si O Si O O O O O Si O O O Si O O O O Si O O Si O O O O O Si O O O O O O Si O O Si O O O Si O O O O O O Si O Si O O O Si O Si Si O Si Si Si Si Si O Si O Si O O O O Hf O Hf O O Hf O O Hf Hf Hf O Hf Hf O Hf O O O O O O O O Hf Hf O O O Hf Hf O Hf O O O O O Hf O O Hf Hf O O O Hf O O O O O Hf O O O Hf Hf O O O O Hf Hf Hf O O O O O O O O O O O O La La La La O La O O La La O O O O O La La La La O La O", "tags": "111011001010100101001111001110011000111011100111001000000111101000000110222122221111121121111222212122212212221121122211112111211122212211212121111111111111111111111111111111", "positions_angstrom": [[0.581, 2.774, 14.381], [10.158, 3.079, 11.815], [10.047, 7.502, 9.936], [8.092, 8.083, 7.768], [0.116, 2.417, 8.996], [8.459, 9.84, 10.98], [3.524, 4.917, 7.794], [3.116, 3.634, 6.849], [1.57, 9.315, 9.708], [4.098, 6.416, 5.302], [2.324, 6.86, 10.102], [0.769, 2.7, 5.873], [1.098, 7.906, 10.412], [2.774, 8.664, 6.272], [2.64, 6.227, 7.435], [7.617, 1.608, 9.76], [5.498, 5.743, 5.934], [0.168, 3.347, 10.312], [1.29, 6.825, 5.346], [4.812, 10.078, 5.866], [4.081, 9.027, 10.688], [3.62, 5.874, 10.448], [9.421, 4.314, 12.468], [3.098, 0.896, 10.544], [6.309, 0.128, 6.06], [5.06, 5.32, 7.441], [7.457, 7.532, 10.239], [3.458, 5.513, 12.005], [3.368, 4.633, 9.372], [6.863, 2.955, 7.503], [2.055, 2.389, 6.829], [5.169, 2.024, 9.278], [4.211, 9.637, 13.297], [10.346, 6.828, 7.687], [1.585, 2.335, 8.387], [8.13, 5.674, 8.781], [10.083, 0.94, 9.473], [8.826, 0.806, 10.476], [4.57, 2.846, 11.781], [6.619, 6.899, 5.878], [8.357, 1.744, 15.505], [8.096, 2.726, 16.764], [3.468, 4.097, 16.659], [3.594, 10.123, 8.301], [2.75, 7.057, 6.041], [7.024, 4.959, 11.138], [5.184, 6.331, 9.971], [5.556, 0.544, 11.431], [6.418, 1.572, 5.301], [9.166, 7.465, 5.446], [9.108, 1.773, 11.774], [3.431, 10.082, 6.695], [10.021, 4.987, 5.936], [7.791, 7.989, 6.161], [2.642, 0.963, 6.331], [6.151, 4.342, 5.327], [6.517, 0.387, 7.645], [5.01, 9.574, 11.908], [1.074, 8.202, 12.005], [3.046, 9.932, 9.787], [4.535, 1.659, 10.728], [9.66, 3.036, 7.856], [6.835, 6.014, 9.972], [9.029, 7.041, 8.607], [10.364, 6.546, 6.076], [6.956, 3.012, 5.87], [6.589, 1.735, 8.531], [8.534, 3.008, 5.474], [9.867, 3.431, 6.281], [9.496, 2.618, 14.679], [7.829, 8.44, 11.524], [7.341, 9.453, 5.608], [5.76, 7.16, 25.214], [8.152, 8.909, 23.207], [2.952, 0.159, 25.162], [2.556, 5.373, 17.849], [5.43, 1.91, 23.403], [9.569, 0.156, 23.692], [5.759, 0.16, 25.215], [2.902, 8.91, 23.205], [-0.17, 7.041, 19.236], [6.256, 4.531, 18.532], [1.326, 5.678, 19.897], [2.718, 1.858, 21.036], [0.307, 3.636, 19.772], [6.903, 8.909, 24.792], [0.795, 9.819, 17.425], [8.139, 2.081, 21.088], [4.318, 7.16, 23.688], [3.736, 7.017, 17.493], [2.857, 9.047, 21.012], [1.513, 1.973, 19.346], [6.998, 1.822, 14.585], [5.43, 5.409, 23.402], [2.902, 1.911, 23.205], [0.51, 0.156, 25.218], [2.902, 5.413, 23.206], [1.624, 0.154, 21.298], [8.2, 3.66, 25.166], [5.406, 3.531, 19.945], [1.655, 5.407, 24.793], [5.759, 3.661, 25.216], [0.18, 8.908, 23.405], [6.996, 6.883, 20.5], [6.904, 5.409, 24.793], [1.655, 1.907, 24.792], [6.896, 3.85, 21.271], [6.904, 1.908, 24.793], [0.509, 3.658, 25.22], [2.95, 3.659, 25.161], [9.331, 5.164, 19.457], [9.403, 7.102, 21.518], [8.151, 1.91, 23.208], [8.164, 5.409, 21.103], [3.551, 9.566, 19.066], [2.951, 7.16, 25.164], [9.567, 7.157, 23.693], [4.318, 3.66, 23.688], [4.214, 0.164, 21.423], [6.516, 1.723, 19.997], [9.446, 3.68, 21.604], [2.842, 5.307, 21.134], [0.179, 5.407, 23.406], [4.034, 2.054, 19.441], [3.782, 4.903, 19.412], [9.139, 6.376, 14.963], [0.179, 1.908, 23.408], [5.236, 0.286, 19.335], [3.672, 7.18, 21.488], [0.875, 4.086, 17.831], [0.511, 7.157, 25.217], [1.656, 8.906, 24.792], [9.567, 3.657, 23.694], [9.197, 8.738, 19.482], [8.2, 7.16, 25.167], [8.201, 0.158, 25.165], [8.86, 0.151, 21.449], [7.948, 8.699, 20.982], [4.319, 0.161, 23.69], [2.441, 8.626, 17.581], [5.43, 8.91, 23.402], [9.359, 2.199, 19.541], [8.151, 5.411, 23.208], [4.143, 3.667, 21.607], [1.354, 1.55, 15.079], [6.926, 5.503, 16.225], [5.73, 4.443, 13.998], [3.194, 9.735, 16.062], [5.278, 0.808, 17.426], [6.633, 8.288, 15.841], [0.891, 2.529, 12.752], [1.631, 3.581, 21.329], [5.537, -0.144, 15.333], [2.772, 1.723, 16.983], [0.115, 6.415, 13.263], [0.065, 0.119, 19.495], [8.86, 6.956, 17.738], [6.94, 3.176, 12.478], [8.652, 0.21, 15.787], [1.093, 4.278, 14.648], [6.888, 6.629, 14.254], [3.493, 3.837, 13.651], [6.518, 9.354, 19.76], [8.611, 7.696, 12.687], [1.4, 8.37, 19.791], [1.068, 6.954, 17.539], [4.174, 1.973, 15.073], [9.484, 8.584, 16.169], [9.286, 4.834, 16.711], [5.836, 3.451, 16.3], [1.924, 9.847, 13.928], [6.35, 8.71, 12.238], [6.32, 6.903, 17.991], [0.805, 8.216, 14.757]]}, "run_times": ["melt and quench of 2 cells with the learned potential PET-MAD, 64 runs (174 atoms): 2,395 to 6,739 s each on 4 vCPUs (AMD EPYC, Intel Xeon).", "r²SCAN relaxation, 128 runs (174 atoms): 139 to 1,175 s each on 16 vCPUs (AMD EPYC, Intel Xeon).", "HSE06 single point, 4 runs (174 atoms): 492 to 1,382 s each on 16 vCPUs (AMD EPYC, Intel Xeon)."]}